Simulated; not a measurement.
{"material": "amorphous Ge₃₃Te₆₁Se₆", "nominal_atomic_percent": {"Ge": 33.0, "Se": 6.0, "Te": 61.0}, "how_its_cells_were_made": "A learned potential (a NEP) cooled 6 melts of about 100 atoms (starting temperature 1200 K) at 0.7 to 2.1 K/ps, under 0.3 GPa, and another, PET-MAD, annealed them. VASP, in r²SCAN+rVV10 without spin, then relaxed each glass's atoms and volume at 0 K. The melts were cooled under a load, which was chosen to bring six trial glasses near their measured densities. So fast a quench leaves more disorder than a real glass has, and the composition may really crystallise or unmix.", "cell": "Number 2 of 6. One cell's values scatter about the glass's.", "atoms_in_the_cell": {"Ge": 33, "Se": 6, "Te": 61}, "structure": {"method": "A learned potential's quench, last relaxed in r²SCAN+rVV10 by our DFT code.", "cubic_cell_side_angstrom": 15.073, "positions_angstrom": {"Ge": [[4.13, 5.79, 3.2], [11.78, 5.85, 2.2], [11.01, 14.24, 14.75], [8.46, 0.72, 12.24], [14.29, 13.16, 2.48], [9.83, 9.76, 8.48], [5.54, 7.87, 0.27], [10.11, 4.34, 5.41], [0.58, 5.56, 2.21], [10.3, 12.19, 7.79], [7.89, 5.97, 2.58], [4.27, 9.71, 8.64], [5.2, 9.46, 12.13], [4.93, 1.31, 12.67], [8.58, 10.34, 5.09], [2.92, 12.37, 2.36], [2.9, 9.3, 4.85], [8.86, 0.44, 4.77], [8.65, 3.16, 8.4], [9.32, 6.73, 13.66], [0.9, 13.25, 14.19], [1.48, 13.58, 9.78], [4.23, 6.22, 7.48], [9.49, 12.24, 11.59], [12.57, 6.32, 11.97], [1.96, 1.05, 7.4], [14.61, 0.4, 14.05], [11.75, 2.79, 6.56], [4.62, 2.94, 9.73], [3.7, 13.61, 10.84], [12.87, 13.82, 10.79], [6.48, 3.3, 5.68], [0.32, 4.59, 13.53]], "Se": [[8.16, 8.95, 6.99], [0.83, 0.79, 9.52], [13.01, 4.75, 13.66], [2.22, 4.36, 3.49], [8.68, 5.18, 7.11], [10.88, 6.36, 4.38]], "Te": [[12.7, 12.85, 7.0], [10.3, 1.52, 14.06], [3.42, 8.23, 2.47], [9.56, 13.9, 9.61], [5.46, 0.42, 10.14], [11.14, 2.82, 9.1], [13.58, 3.93, 2.1], [7.69, 1.04, 7.2], [3.58, 14.2, 6.77], [10.79, 10.02, 3.74], [6.48, 9.59, 3.74], [9.7, 5.0, 0.66], [5.69, 4.94, 1.29], [8.48, 3.06, 3.76], [7.75, 13.29, 13.18], [9.22, 12.91, 0.98], [6.97, 1.87, 14.12], [12.9, 0.14, 1.21], [2.52, 9.09, 12.29], [5.51, 0.58, 2.24], [5.74, 6.13, 5.21], [14.34, 11.45, 0.4], [14.18, 6.46, 9.95], [8.34, 12.71, 6.14], [8.79, 9.84, 10.88], [1.96, 8.77, 9.57], [2.02, 7.54, 6.57], [13.32, 8.67, 6.8], [6.82, 6.83, 13.11], [11.53, 0.57, 5.27], [3.61, 14.25, 13.4], [1.1, 2.42, 14.76], [12.69, 8.84, 12.56], [3.62, 3.52, 12.07], [0.05, 12.35, 11.58], [3.22, 3.39, 7.57], [13.84, 10.79, 8.49], [10.55, 8.95, 14.36], [5.46, 13.0, 2.92], [14.21, 3.66, 6.59], [10.1, 5.69, 11.4], [2.54, 10.83, 0.2], [11.07, 12.66, 3.16], [1.32, 11.26, 4.18], [6.99, 3.98, 10.26], [7.88, 8.57, 1.44], [11.46, 7.65, 8.52], [1.51, 6.45, 14.96], [1.63, 14.56, 1.9], [4.52, 1.88, 4.47], [0.9, 4.52, 10.95], [0.33, 1.51, 5.39], [13.33, 1.12, 11.92], [5.76, 7.69, 9.21], [14.72, 7.57, 3.56], [5.34, 11.64, 10.2], [5.31, 10.67, 14.6], [11.82, 12.38, 12.92], [4.8, 10.62, 6.14], [12.94, 8.11, 1.52], [1.49, 12.45, 7.45]]}}, "density": {"method": "The volume that VASP's r²SCAN+rVV10 gave after the learned potential's quench.", "known_error": "It was about 4% under the measured density in 32 chalcogenide glasses and films.", "g_per_cm3": 5.17}, "thermal_conductivity": {"method": "Calculated by the harmonic theory of Allen and Feldman, in r²SCAN+rVV10 without spin, by our plane-wave PAW DFT code. That relaxed the cell's atoms again at its volume, to 0.003 eV/Å, and found its force constants by perturbation theory, at 300 eV and Γ. They were interpolated to 4×4×4 wavevectors. The long-ranged forces of the Born charges are left out in this cell, where the filled and empty levels at that k-point, which may be a defect's, lie within 0.5 eV, and the levels there are smeared by 0.05 eV. A mode's diffusivity sums its couplings to the others by the heat flux, and we gave that sum's delta function a Gaussian's standard deviation of 0.29 meV, which is four spacings of the lower half of the modes. The modes have Bose–Einstein statistics, and the structure is frozen at every temperature. Anharmonicity, the long free paths of sound waves, any electrons' heat and a film's interfaces are left out.", "known_error": "It usually reads low, and it failed its check on changes. For about 35 chalcogenide glasses and films at room temperature, it gave a median of about 0.75 of the measured value, and 0.6 to 1.15 for eight in ten. Most bulk selenides read about 0.7, as did Ge₂Sb₂Te₅, the best-measured film, while one laboratory's films and two Te-rich glasses mostly read high. It followed the changes among bulk Ge–Ga–Se glasses, but among like tellurides it did worse than assuming none. Other temperatures are unchecked, and many such glasses soften or crystallise below 600 K.", "at_300_k_w_per_m_k": 0.116, "along_x_y_and_z_at_300_k_w_per_m_k": [0.128, 0.101, 0.12], "by_temperature_w_per_m_k": {"100 K": 0.11, "150 K": 0.114, "200 K": 0.115, "250 K": 0.116, "300 K": 0.116, "400 K": 0.117, "500 K": 0.117, "600 K": 0.117}}, "notes_on_the_results": {"remarks": ["1 of the 6 melts showed Bragg peaks at first, and ended amorphous only when cooled again, faster."]}, "run_times": ["r²SCAN+rVV10 relaxation, perturbation theory and Allen–Feldman sums in our DFT code (100 atoms): 3,261 s on 16 vCPUs (AMD EPYC)."]}